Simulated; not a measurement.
{"formula": "TmSb", "space_group": "Fm-3m", "property": "surface energy and work function", "of": {"face": "(1 1 1)", "termination": "half a plane of Sb, with Tm at 1.76 Å beneath it as cut"}, "method": {"name": "r²SCAN+rVV10 on a slab", "program": "our DFT code", "known_error": "In our r²SCAN tests, work functions were 0.2 eV too low on average and up to 0.7 (37 faces of 16 crystals), and five elements' mean surface energies within 21% of measurement; compounds' are untested."}, "notes": ["The surface stress is rough: in our test on one face of a metal, it went from 0.8 to 1.9 N/m with the mesh and the thickness.", "The cut leaves half of one plane on each side, and a face that ends in a whole plane can have very different values.", "The cut breaks 18.7 Tm–Sb (3.04 Å) bonds per nm², for the two new faces together.", "The slab is bare and stoichiometric. A learned potential (PET-OMat) chose its cut and starting positions, from which r²SCAN+rVV10 relaxed it. A reconstruction may have been missed, and no other thickness was tried.", "The values leave out spin–orbit coupling.", "The remaining notes are on the crystal's structure and ground state.", "Tm is calculated as trivalent, with its 4f electrons held in the core, so their moment and levels are left out. Its PAW file is pslibrary's, regenerated with an added f projector that was set by agreement with VASP.", "The ground state's values with spin–orbit coupling are our DFT code's without it, plus the changes that VASP finds in r²SCAN, since our DFT code can't add it with our PAW files that hold 4f electrons in the core."], "structure": {"cell": {"a": 6.083}, "sites": [["Tm", "4a", 0, 0, 0], ["Sb", "4b", 0.5, 0.5, 0.5]], "relaxed_in": "r²SCAN+rVV10", "starting_structure": "a measured one from the Crystallography Open Database", "slab": {"atoms": 16, "thickness_A": 14.0, "surface_cell": {"a": 4.3, "b": 7.45, "gamma": 90.0}}}, "values": {"surface_energy_J_per_m2": 1.72, "work_function_eV": 5.16, "tensile_surface_stress_averaged_over_directions_N_per_m": -0.1, "outer_atoms_move_out_from_slab_middle_A": {"Sb": 0.03}}, "ground_state": {"method": "r²SCAN+rVV10", "program": "our DFT code", "energy_above_hull_meV_per_atom": 0, "magnetic_order_without_4f_moments": "none"}, "notes_on_the_results": {"notes": ["Another cut of this face gives 1.68 J/m²."]}, "run_times": {"this_property": ["The learned potential PET-OMat, first guess at the structure, which DFT may not use (2 atoms): 10 s on 4 vCPUs (AMD EPYC).", "The learned potential PET-OMat, screening and relaxations of candidate slabs, 3 runs (at most 112 atoms): from 15 s (1 face) to 25 s (8 faces) on 16 vCPUs (Intel Xeon), summing to 59 s.", "Our DFT code, r²SCAN+rVV10 relaxation in a fixed cell, 5 runs (cell with vacuum): from 9 s (10 atoms, 81 k-points, 4 steps) to 50 s (28 atoms, 30 k-points, 4 steps) on 16 vCPUs (AMD EPYC), summing to 2.3 min.", "Our DFT code, r²SCAN+rVV10 single point, 5 runs: from 22 s (10 atoms, 169 k-points, cell with vacuum) to 76 s (4 atoms, 1,976 k-points) on 4 vCPUs (AMD EPYC), summing to 3.9 min.", "Our DFT code, r²SCAN+rVV10 single point, 4 runs (cell with vacuum): from 19 s (14 atoms, 117 k-points) to 80 s (28 atoms, 63 k-points) on 16 vCPUs, summing to 2.6 min.", "Together these used 1.9 vCPU-hours.", "These runs were for 5 cuts of its faces together."]}}